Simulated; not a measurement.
{"formula": "URu2Si2", "space_group": "I4/mmm", "property": "Bader charges", "method": {"name": "r²SCAN, with Bader's analysis of the density", "program": "our DFT code", "known_error": "In our tests on over 100 crystals, our DFT code's and VASP's mean charges of an element differed by 0.01 e in the median, and by about 0.3 e at most, in perchlorates, where our DFT code's match a calculation with all the electrons."}, "notes": ["A Bader charge is not an oxidation state: in a salt it's usually smaller, and in an alloy it also counts how the atoms share the space.", "Our own script averages the atoms' charges, and gives any maximum of the density on a bond between two like atoms of a non-metal or metalloid to those atoms.", "Electrons between the atoms, as in an electride, count as an atom's unless the density has a maximum there.", "The values leave out spin–orbit coupling.", "The remaining notes are on the crystal's structure and ground state.", "A partly filled 5f shell has several states in r²SCAN, and a calculation can end in one that is up to 0.1 eV per atom above the lowest, with another gap and another ranking of the magnetic orders. In our tests, r²SCAN's volumes for metals with moments on uranium ran from 4% too small to 7% too large.", "DFT can miss strong correlation in the 5f bands of uranium, so the real states at the Fermi level may be quite different.", "r²SCAN can give a metal moments that are too large, or that the real one lacks, and can choose the wrong order."], "caution": "The crystal's structure or ground state is in some doubt; see the notes after the results.", "structure": {"cell": {"a": 4.165, "c": 9.554}, "sites": [["U", "2a", 0, 0, 0], ["Ru", "4d", 0, 0.5, 0.25], ["Si", "4e", 0, 0, 0.3702]], "relaxed_in": "r²SCAN", "starting_structure": "a measured one from the Crystallography Open Database"}, "values": {"mean_charges_e": {"U": 1.66, "Ru": -1.04, "Si": 0.21}, "mean_basin_volumes_Å3": {"U": 19.9, "Ru": 18.2, "Si": 13.3}}, "ground_state": {"method": "r²SCAN", "program": "our DFT code", "energy_above_hull_meV_per_atom": 0, "magnetic_order": "ferromagnetic", "kind_of_order_is_decided_in_this_method": false}, "notes_on_the_results": {"notes": ["The remaining notes are on the crystal's structure and ground state.", "The ground state's moments on uranium are the spins alone, without the orbital moments that spin–orbit coupling brings. The real moments on uranium, and their order, may be quite different, and in many such metals they vanish.", "The magnetic order is undecided, since the lowest states are too close to rank with confidence."]}, "run_times": {"this_property": ["Our DFT code, r²SCAN single point with Bader charges (5 atoms, 1,152 k-points, spin-polarised): 68 s on 4 vCPUs (AMD EPYC)."]}}